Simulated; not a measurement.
{"formula": "CaAg3Zn8", "space_group": "P3m1", "property": "plasma frequency and Fermi velocity", "method": {"name": "r²SCAN", "program": "The DFT code and BoltzTraP2 26.3.1", "known_error": "In our tests on 28 metals, its plasma frequencies missed the measured ones by 13% in the median and were mostly too high, most of all in the magnets Fe and FeSn, at 1.7 and 2.6 times the measured."}, "notes": ["BoltzTraP2 interpolated the bands from 357 irreducible k-points. The sums over the Fermi surface are at 300 K, without spin–orbit coupling. The plasma frequency is Drude's, unscreened. All electrons are taken to have one mean free path λ, which isn't calculated. Correlations that make electrons heavier are left out."], "structure": {"cell": {"a": 5.096, "c": 8.577}, "sites": [["Ca", "1a", 0, 0, 0], ["Ag", "1a", 0, 0, 0.3687], ["Ag", "1b", "1/3", "2/3", 0.4981], ["Ag", "1b", "1/3", "2/3", 0.8564], ["Zn", "1c", "2/3", "1/3", 0.4437], ["Zn", "1c", "2/3", "1/3", 0.9351], ["Zn", "3d", 0.4977, 0.5023, 0.2026], ["Zn", "3d", 0.8362, 0.1638, 0.684]], "relaxed_in": "r²SCAN", "starting_structure": "a calculated one from the Alexandria database"}, "values": {"plasma_frequency_eV": 4.25, "rms_fermi_velocity_1e5_m_per_s": 6.94, "resistivity_times_mean_free_path_1e-16_ohm_m2": 20.4, "lowest_plasma_frequency_eV": 4.08, "highest_plasma_frequency_eV": 4.55, "resistivity_times_mean_free_path_along_best_axis_1e-16_ohm_m2": 18.1, "resistivity_times_mean_free_path_along_worst_axis_1e-16_ohm_m2": 21.8}, "ground_state": {"method": "r²SCAN", "program": "dft", "energy_above_hull_meV_per_atom": 72, "magnetic_order": "none"}, "notes_on_the_results": {"notes": ["The plasma frequency is 4.08 eV in the ab plane and 4.55 along c, with a root mean square of 4.25. On their own k-mesh, these sums have 0.23 states per eV and atom at the Fermi level.", "The resistivity times λ is 21.8 × 10⁻¹⁶ Ω m² in the ab plane and 18.1 along c, with a harmonic mean of 20.4."]}, "run_times": {"this_property": ["r²SCAN single point with band energies (12 atoms, 288 k-points, bands at 54 k-points): 86 s on 4 vCPUs (Intel Xeon).", "r²SCAN single point with band energies, 4 runs (12 atoms, 288 k-points): from 26 s (bands at 147 k-points) to 34 s (bands at 320 k-points) on 16 vCPUs, summing to 2.0 min.", "BoltzTraP2, band interpolation and Boltzmann transport, 3 runs (12 atoms, 4 bands): from 5 s (54 irreducible k-points) to 8 s (357 irreducible k-points) on 4 vCPUs (AMD EPYC), summing to 21 s.", "Together these used 40 vCPU-minutes."]}}